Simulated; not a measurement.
{"material": "amorphous SiO₂/largely crystalline HfO₂ with an oxide layer of 50% Al and 50% Ca", "family": "dipole layers between amorphous silica and largely crystalline hafnia", "design": {"dopant": "Ca", "codopant": "Al", "share": 50}, "added_cations_1e14_per_cm2": {"Al": 3.63, "Ca": 3.63}, "method": "Learned potentials made this structure. NEP89 quenched the two films, and PET-MAD relaxed them, and then, with every mass set to 25 u, melted the middle of the stack at 5000 K, held it at 3200 K for 4.5 ps, cooled it to 1400 K in 9 ps and then to 100 K, and relaxed it. r²SCAN at 500 eV (PAW, Γ point, dipole correction) then relaxed it for up to 12 steps, towards 0.12 eV/Å. Atoms tagged 0 stayed where the potentials put them, and those tagged 2 moved as one body. The undoped stacks' and crystalline oxides' values were calculated beforehand in the DFT code, with the same PAW files. A threshold shift is the vacuum step of a blank, which is the same stack with a layer of HfO₂, less this stack's.", "check_against_measurements": "This method missed its check: for six elements, differences between mean shifts were 0.32 V off, where 0.25 was allowed and predicting no change gives 0.44. That supports a large change's direction, and not its size. The other quantities are unchecked. Measured with Al alone, in other stacks: +40 mV for each 10¹⁴/cm² (Suarez-Segovia et al., IEEE Electron Device Letters), and +0.12 V for 0.56 nm of its oxide (Zheng et al., IEEE Transactions on Electron Devices, 2022). No measured shift was compared for Ca.", "limits": "There is no silicon channel, gate metal or fixed charge, and the layer was put at the interface by hand. The potentials have no explicit long-range electrostatics. PET-MAD's energies favour large dipoles more than r²SCAN's do, so it probably exaggerates differences between layers. The slab's free faces can set its gap. The melt's height is fixed by an assumed volume for each oxide, which the added thickness mostly repeats.", "note": "This is one small glass. Its step scatters from glass to glass by 0.6 to 1.2 V, depending on the layer, so only the mean of many is a prediction. A state's shares are as the DFT code divides it among the atoms, and another division would give other shares.", "zero_of_the_shifts": "The blank only adds HfO₂ to HfO₂, which should shift nothing, yet its vacuum step lies 0.26 ± 0.05 V from that of the stack with no layer, for an unknown cause. So the zero of these shifts is unsure by about that much, and those from the blank were mostly more negative than the measured ones.", "threshold_shift_of_all_cells_V": {"mean": -0.407, "standard_error": 0.08, "cells": 128, "mean_from_the_stack_with_no_layer": -0.143}, "r2SCAN": {"vacuum_step_hafnia_less_silica_eV": -1.17, "slab_gap_eV": 3.711, "highest_filled_state_shares": {"O": 0.94, "Si": 0.04, "Hf": 0.0, "Al": 0.0, "Ca": 0.02}, "lowest_empty_state_shares": {"O": 0.44, "Si": 0.0, "Hf": 0.53, "Al": 0.01, "Ca": 0.02}, "threshold_shift_V": -0.247, "largest_force_left_eV_per_angstrom": 0.115, "dopants": {"Al": {"effective_coordination_number": 4.39, "oxygen_bond_angstrom": 1.81, "share_of_its_oxygens_on_Si": 0.28, "share_of_its_oxygens_on_Hf": 0.72}, "Ca": {"effective_coordination_number": 5.46, "oxygen_bond_angstrom": 2.362, "share_of_its_oxygens_on_Si": 0.57, "share_of_its_oxygens_on_Hf": 0.57}}, "Si_O_Si_bridges": 42, "oxygens_on_one_Si": 12, "O_O_bonds": 0}, "structure_from_the_learned_potentials": {"cell_angstrom": [10.5, 10.5, 29.0], "elements": "O O O O O O Si O O O O O Si Si O O Si O O Si O O Si Si O O O Si O Si Si O O O O O Si O O O Si O O Si Si Si O Si Si Si Si Si O O Si Si O O O O O Si O O Si O O O O O O O Hf O Hf Hf O Hf Hf Hf O Hf O O O O O O O Hf Hf O Hf Hf O O O O Hf O O O Hf O O O O Hf O O O O O Hf O O O Hf Hf Hf O Hf O O O Hf Hf O O O O O O O O O O Hf Hf O O O Hf O Al O Ca O Al O O O Al O O Ca O O Ca O Al Ca", "tags": "110111010000111101000011111101010110011010100010111110011111100110000001211121212222122121212111212211212112111221112111122221221122122221211122111111111111111111", "positions_angstrom": [[6.287, 2.966, 11.661], [3.242, 10.003, 13.427], [5.738, 10.232, 6.53], [6.01, 10.139, 12.899], [1.681, 2.059, 14.55], [6.322, 0.556, 10.5], [6.43, 6.566, 7.758], [2.146, 6.242, 11.788], [1.25, 0.537, 7.643], [0.655, 1.933, 5.523], [3.642, 8.702, 6.968], [6.142, 5.999, 9.28], [5.02, 3.334, 12.623], [5.307, 7.094, 10.242], [10.048, 1.367, 9.344], [10.104, 3.072, 15.998], [0.728, 7.141, 8.159], [2.272, 2.023, 9.591], [9.621, 7.134, 5.612], [8.644, 1.46, 8.497], [10.139, 5.967, 7.916], [3.02, 0.403, 5.85], [5.858, 6.12, 13.185], [0.969, 2.264, 13.108], [9.052, 7.786, 14.385], [4.896, 2.476, 9.588], [0.138, 7.807, 12.374], [2.452, 4.784, 12.543], [0.461, 9.756, 5.417], [6.684, 9.764, 11.429], [0.999, 1.764, 8.68], [5.112, 6.428, 11.743], [2.16, 6.698, 7.507], [0.843, 7.335, 9.762], [7.645, 2.464, 9.346], [4.944, 6.432, 7.044], [1.363, 0.512, 6.026], [1.224, 3.707, 12.412], [8.221, 9.683, 11.756], [7.773, 0.113, 8.271], [3.744, 1.345, 9.645], [8.379, 9.39, 6.101], [5.348, 7.194, 14.316], [7.14, 9.61, 7.158], [4.124, 10.233, 6.907], [3.674, 7.267, 7.679], [4.596, 2.1, 13.57], [10.28, 2.947, 6.507], [1.29, 7.551, 11.27], [10.41, 8.48, 13.84], [2.548, 10.384, 12.015], [6.347, 2.134, 10.254], [9.584, 5.023, 14.178], [0.056, 8.493, 7.564], [9.87, 8.713, 6.111], [9.263, 3.505, 14.704], [9.823, 2.316, 13.577], [2.178, 8.91, 11.404], [5.5, 4.573, 13.582], [2.073, 7.501, 17.504], [1.353, 1.004, 12.143], [9.252, 5.818, 6.56], [8.962, 2.128, 7.045], [6.001, 8.499, 10.622], [8.533, 6.251, 14.394], [9.746, 4.379, 5.916], [3.961, 7.389, 9.274], [6.796, 8.162, 7.821], [7.65, 5.815, 6.966], [4.055, 0.388, 8.401], [0.745, 3.134, 7.823], [3.677, 0.504, 11.031], [5.172, 6.57, 22.052], [3.082, 1.877, 17.745], [5.02, 0.805, 17.229], [8.618, 5.43, 18.101], [5.171, 2.686, 23.526], [6.79, 8.2, 19.429], [3.421, 3.982, 23.156], [1.777, 0.328, 18.297], [1.672, 2.686, 23.528], [6.923, 9.233, 23.153], [10.422, 0.203, 21.767], [6.921, 2.732, 21.571], [6.975, 6.571, 18.174], [5.174, 7.938, 23.524], [5.171, 10.378, 23.578], [5.294, 9.407, 19.752], [3.419, 2.731, 21.571], [1.561, 5.678, 18.268], [3.422, 9.232, 23.153], [1.606, 9.297, 19.565], [6.919, 3.982, 23.156], [0.118, 1.076, 15.677], [10.064, 8.762, 17.535], [5.431, 5.273, 16.224], [3.422, 0.204, 21.764], [8.838, 1.53, 19.942], [8.669, 6.568, 22.054], [10.425, 7.983, 21.567], [1.573, 1.595, 19.943], [7.466, 6.188, 13.16], [10.422, 9.23, 23.155], [8.95, 3.913, 19.402], [3.423, 5.455, 21.767], [1.084, 7.912, 14.849], [5.137, 2.926, 19.501], [1.671, 6.568, 22.051], [8.719, 0.441, 15.862], [3.62, 9.999, 18.052], [8.924, 6.673, 19.793], [8.672, 7.937, 23.524], [8.671, 10.379, 23.583], [7.223, 2.681, 19.355], [5.233, 2.574, 16.321], [4.632, 7.52, 17.612], [10.422, 2.73, 21.574], [8.522, 10.349, 17.759], [10.336, 8.199, 19.508], [3.044, 3.03, 19.369], [7.884, 6.092, 15.878], [5.173, 1.319, 22.053], [3.423, 7.981, 21.569], [1.671, 5.128, 23.579], [5.171, 5.128, 23.58], [6.065, 7.222, 16.344], [1.671, 1.318, 22.055], [8.673, 2.688, 23.528], [8.602, 9.29, 19.604], [7.177, 3.923, 17.709], [8.668, 5.128, 23.582], [6.92, 5.454, 21.766], [1.526, 6.723, 19.935], [6.925, 7.983, 21.568], [1.671, 7.937, 23.522], [6.924, 0.206, 21.765], [1.672, 10.378, 23.581], [3.654, 8.338, 19.248], [10.42, 3.982, 23.157], [3.192, 4.555, 17.978], [5.1, 6.832, 20.012], [1.132, 3.912, 19.307], [8.673, 1.32, 22.056], [10.419, 5.454, 21.768], [10.313, 2.728, 19.735], [1.472, 10.185, 16.363], [8.196, 0.351, 13.598], [10.366, 5.813, 17.334], [1.013, 8.464, 16.518], [10.36, 10.071, 14.028], [10.399, 1.111, 17.82], [6.875, 1.091, 18.156], [6.449, 3.818, 16.045], [7.679, 3.296, 14.889], [7.043, 8.982, 17.395], [3.354, 3.555, 15.565], [5.081, 10.424, 15.531], [2.769, 5.211, 14.056], [3.114, 7.536, 13.917], [3.703, 3.954, 11.866], [4.744, 0.344, 13.87], [5.231, 5.206, 18.488]]}, "structure_after_r2SCAN": {"cell_angstrom": [10.5, 10.5, 29.0], "elements": "O O O O O O Si O O O O O Si Si O O Si O O Si O O Si Si O O O Si O Si Si O O O O O Si O O O Si O O Si Si Si O Si Si Si Si Si O O Si Si O O O O O Si O O Si O O O O O O O Hf O Hf Hf O Hf Hf Hf O Hf O O O O O O O Hf Hf O Hf Hf O O O O Hf O O O Hf O O O O Hf O O O O O Hf O O O Hf Hf Hf O Hf O O O Hf Hf O O O O O O O O O O Hf Hf O O O Hf O Al O Ca O Al O O O Al O O Ca O O Ca O Al Ca", "tags": "110111010000111101000011111101010110011010100010111110011111100110000001211121212222122121212111212211212112111221112111122221221122122221211122111111111111111111", "positions_angstrom": [[6.326, 2.846, 11.66], [3.294, 9.874, 13.417], [5.738, 10.232, 6.53], [6.054, 10.058, 12.889], [1.692, 1.885, 14.598], [6.36, 0.466, 10.481], [6.43, 6.566, 7.758], [2.074, 6.027, 11.717], [1.25, 0.537, 7.643], [0.655, 1.933, 5.523], [3.642, 8.702, 6.968], [6.142, 5.999, 9.28], [5.026, 3.195, 12.571], [5.296, 7.065, 10.239], [10.047, 1.37, 9.34], [10.031, 2.98, 16.028], [0.728, 7.141, 8.159], [2.262, 1.995, 9.612], [9.621, 7.134, 5.612], [8.644, 1.46, 8.497], [10.139, 5.967, 7.916], [3.02, 0.403, 5.85], [5.888, 5.971, 13.105], [1.002, 2.052, 13.142], [9.096, 7.527, 14.363], [4.891, 2.401, 9.64], [0.075, 7.671, 12.286], [2.444, 4.602, 12.501], [0.461, 9.756, 5.417], [6.74, 9.695, 11.429], [0.999, 1.764, 8.68], [5.064, 6.366, 11.726], [2.16, 6.698, 7.507], [0.861, 7.323, 9.745], [7.633, 2.444, 9.338], [4.944, 6.432, 7.044], [1.363, 0.512, 6.026], [1.25, 3.484, 12.426], [8.272, 9.608, 11.774], [7.773, 0.113, 8.271], [3.722, 1.291, 9.669], [8.379, 9.39, 6.101], [5.407, 6.979, 14.299], [7.14, 9.61, 7.158], [4.124, 10.233, 6.907], [3.674, 7.267, 7.679], [4.6, 1.965, 13.533], [10.28, 2.947, 6.507], [1.283, 7.392, 11.265], [10.406, 8.291, 13.782], [2.575, 10.21, 12.019], [6.361, 2.043, 10.249], [9.568, 4.753, 14.012], [0.056, 8.493, 7.564], [9.87, 8.713, 6.111], [9.254, 3.276, 14.644], [9.87, 2.071, 13.608], [2.253, 8.683, 11.507], [5.523, 4.436, 13.491], [2.103, 7.026, 17.261], [1.358, 0.792, 12.171], [9.252, 5.818, 6.56], [8.962, 2.128, 7.045], [6.028, 8.434, 10.649], [8.554, 6.004, 14.264], [9.746, 4.379, 5.916], [3.961, 7.389, 9.274], [6.796, 8.162, 7.821], [7.65, 5.815, 6.966], [4.055, 0.388, 8.401], [0.745, 3.134, 7.823], [3.645, 0.355, 10.99], [5.205, 5.906, 21.912], [3.062, 1.373, 17.678], [4.936, 0.444, 17.175], [8.643, 4.863, 18.087], [5.204, 2.022, 23.385], [6.843, 7.593, 19.352], [3.454, 3.318, 23.015], [1.775, -0.267, 18.286], [1.705, 2.023, 23.388], [6.956, 8.569, 23.013], [10.455, -0.461, 21.627], [6.955, 2.068, 21.431], [7.025, 5.998, 18.061], [5.207, 7.274, 23.383], [5.204, 9.714, 23.437], [5.364, 8.821, 19.752], [3.453, 2.067, 21.43], [1.63, 5.214, 18.076], [3.455, 8.569, 23.013], [1.628, 8.664, 19.525], [6.952, 3.318, 23.015], [0.174, 0.886, 15.779], [10.295, 8.619, 17.535], [5.472, 4.849, 16.098], [3.455, -0.46, 21.623], [8.802, 0.849, 19.71], [8.703, 5.904, 21.913], [10.458, 7.319, 21.426], [1.643, 1.048, 19.857], [7.494, 6.04, 13.018], [10.455, 8.566, 23.014], [8.957, 3.297, 19.331], [3.456, 4.791, 21.626], [1.138, 7.685, 14.693], [5.137, 2.465, 19.349], [1.704, 5.904, 21.911], [8.807, 0.2, 15.999], [3.652, 9.53, 18.085], [8.812, 6.05, 19.79], [8.705, 7.273, 23.384], [8.704, 9.715, 23.442], [7.201, 2.141, 19.253], [5.23, 2.188, 16.234], [4.714, 7.081, 17.569], [10.456, 2.066, 21.433], [8.529, 9.905, 17.833], [10.373, 7.492, 19.302], [3.03, 2.531, 19.254], [7.925, 5.725, 15.731], [5.206, 0.655, 21.912], [3.456, 7.318, 21.428], [1.704, 4.464, 23.438], [5.204, 4.464, 23.44], [6.139, 6.803, 16.286], [1.705, 0.654, 21.915], [8.706, 2.024, 23.388], [8.677, 8.625, 19.513], [7.199, 3.4, 17.6], [8.701, 4.464, 23.441], [6.953, 4.79, 21.625], [1.709, 6.108, 19.773], [6.958, 7.319, 21.427], [1.704, 7.273, 23.382], [6.957, -0.458, 21.625], [1.706, 9.714, 23.44], [3.725, 7.812, 19.228], [10.454, 3.318, 23.017], [3.224, 4.059, 17.812], [5.139, 6.225, 19.892], [1.118, 3.398, 19.073], [8.707, 0.656, 21.916], [10.452, 4.791, 21.627], [10.364, 2.087, 19.472], [1.543, 9.907, 16.271], [8.212, 0.184, 13.695], [10.279, 5.89, 17.687], [1.108, 8.159, 16.376], [10.34, 9.863, 14.063], [10.568, 0.978, 17.86], [6.776, 0.558, 18.092], [6.474, 3.386, 15.952], [7.678, 2.931, 14.749], [7.179, 8.464, 17.333], [3.476, 3.379, 15.455], [5.071, 10.092, 15.474], [2.804, 5.061, 13.99], [3.206, 7.407, 13.78], [3.708, 3.798, 11.808], [4.775, 0.206, 13.866], [5.25, 4.667, 18.342]]}, "run_times": ["melt and quench of 2 cells with the learned potential PET-MAD, 64 runs (162 atoms): 1,917 to 4,628 s each on 4 vCPUs (AMD EPYC, Intel Xeon).", "r²SCAN relaxation, 128 runs (162 atoms): 103 to 1,247 s each on 16 vCPUs (AMD EPYC, Intel Xeon).", "HSE06 single point, 4 runs (162 atoms): 404 to 486 s each on 16 vCPUs (AMD EPYC)."]}